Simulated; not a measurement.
{"formula": "C2H6P2S6", "space_group": "P2_1/c", "property": "effective masses", "method": {"name": "r²SCAN+rVV10 without spin–orbit coupling or phonons, as the bare bands' conductivity masses, averaged over each edge's carriers at 300 K", "program": "The DFT code and BoltzTraP2 26.3.1", "known_error": "We have no test on crystals of molecules, whose masses depend strongly on the functional, and whose real carriers often hop as small polarons."}, "notes": ["A carrier's mass is the harmonic mean over directions.", "The distance to the next band is the least at one k-point, among the states within 0.1 eV of the edge.", "Coordinates of k are in the reciprocal axes of the conventional cell.", "The remaining notes are on the crystal's structure and ground state.", "In a crystal of molecules, the gap in r²SCAN+rVV10 was typically 35 to 45% narrower than by G₀W₀ in our tests."], "values": {"electron_mass_mₑ": 1.3, "electron_masses_by_direction_mₑ": {"at 6° from c": 1.0, "along b": 1.2, "at 6° from the normal to the bc plane": 2.5}, "electron_density_of_states_mass_mₑ": 1.3, "effective_density_of_conduction_states_at_300_K_per_cm3": 3.7e+19, "conduction_bottom_at": "zone-boundary point k = (0.5, 0, 0)", "distance_to_the_next_conduction_band_eV": 0.39, "hole_mass_mₑ": 1.7, "hole_masses_by_direction_mₑ": {"along c": 0.66, "along b": 4.2, "normal to the bc plane": 44}, "hole_density_of_states_mass_mₑ": 4.2, "effective_density_of_valence_states_at_300_K_per_cm3": 2.2e+20, "valence_top_at": "Γ", "distance_to_the_next_valence_band_eV": 0.05}, "structure": {"cell": {"a": 8.619, "b": 8.121, "c": 7.65, "beta": 110.29}, "sites": [["C", "4e", 0.2036, 0.2299, 0.3821], ["H", "4e", 0.1111, 0.1574, 0.4156], ["H", "4e", 0.3216, 0.2215, 0.4969], ["H", "4e", 0.2161, 0.1852, 0.2535], ["P", "4e", 0.3389, 0.5826, 0.4368], ["S", "4e", 0.1278, 0.0601, 0.8544], ["S", "4e", 0.2668, 0.6901, 0.9096], ["S", "4e", 0.4997, -0.0003, 0.2027]], "relaxed_in": "r²SCAN+rVV10", "starting_structure": "a calculated one from the Materials Project"}, "ground_state": {"method": "r²SCAN+rVV10", "program": "dft", "energy_above_hull_meV_per_atom": 13, "magnetic_order": "none"}, "run_times": {"this_property": ["r²SCAN+rVV10 single point with band energies, 7 runs (32 atoms, 3×3×3 k-mesh): from 6 s (bands at 1 k-point) to 28 s (bands at 320 k-points) on 16 vCPUs (AMD EPYC), summing to 2.1 min.", "BoltzTraP2, band interpolation and Boltzmann transport (32 atoms, 8 bands, 600 irreducible k-points): 30 s on 4 vCPUs (AMD EPYC).", "Together these used 35 vCPU-minutes."]}}